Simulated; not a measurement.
{"formula": "MgPd6In", "space_group": "I4mm", "property": "relaxed structure and formation energy", "method": {"name": "r²SCAN", "program": "dft", "known_error": "On alloys and other crystals with few anions or none in our tests, it missed measured formation enthalpies by 0.05 eV per atom and volumes by 1.5% on average. Its competing phases and elements may have used one too. Put on one zero, their energies agreed within 0.13 meV per atom in nine of ten, but about one magnetic run in fifty ended in another state."}, "notes": ["A learned potential took the relaxation's first steps, and DFT finished it. No distortion of lower symmetry was looked for, except any that an order of spins or orbitals brings, so the crystal may be unstable against one.", "The hull is built from a list of measured and predicted phases of these elements, in the same method. Most of those were relaxed by a learned potential and then loosely by DFT, which in a few left the potential's cell as it was.", "In our tests the cohesive energies of 22 transition metals missed by 0.4 eV per atom on average, and a compound carries its elements' errors in proportion.", "The states at the Fermi level are averaged over about 0.1 eV.", "A label such as Pd1 counts that element's sites, in the structure's order.", "The formation energy is relative to hcp Mg, fcc Pd (ferromagnetic in r²SCAN, unlike the real metal; the moments lower that metal by about 10 meV per Pd atom) and tetragonal In.", "Our list of phases has no other structure of this formula, so none was compared."], "values": {"formation_energy_eV_per_atom": -0.48, "energy_above_hull_meV_per_atom": 6, "cohesive_energy_eV_per_atom": 4.07, "band_gap_eV": 0.0, "states_at_fermi_level_per_eV_per_atom": 0.76, "unenhanced_sommerfeld_coefficient_mJ_per_K2_per_mol_of_atoms": 1.79, "density_g_per_cm3": 10.35, "volume_Å3_per_atom": 15.59, "magnetic_order": "none", "dimensions_of_bonding": 3, "is_polar": true, "nearest_neighbours_Å": {"Mg–Pd": 2.76, "Pd–Pd": 2.76, "Pd–In": 2.8}, "neighbours": {"Mg": "12 Pd (4 at 2.76, 4 at 2.78 and 4 at 2.82 Å) [cuboctahedron]", "Pd1": "8 Pd (4 at 2.80 and 4 at 2.83 Å) and 4 In at 2.82 Å [cuboctahedron]", "Pd2": "8 Pd (4 at 2.76 and 4 at 2.78 Å) and 4 Mg at 2.82 Å [cuboctahedron]", "Pd3": "8 Pd (2 at 2.76, 2 at 2.80 and 4 at 2.82 Å), 2 Mg at 2.78 Å and 2 In at 2.83 Å [cuboctahedron]", "Pd4": "2 Mg at 2.76 Å, 8 Pd (2 at 2.78, 4 at 2.82 and 2 at 2.83 Å) and 2 In at 2.80 Å [cuboctahedron]", "In": "12 Pd (4 at 2.80, 4 at 2.82 and 4 at 2.83 Å) [cuboctahedron]"}, "shortest_distances_of_other_pairs_Å": {"Mg–In": 3.88, "Mg–Mg": 3.99, "In–In": 3.99}, "lowest_mixture_of_other_formulas": [{"formula": "Pd3In", "space_group": "I4/mmm", "share_of_atoms": 0.5, "formation_energy_eV_per_atom": -0.503, "structure_is_from": "the Materials Project"}, {"formula": "MgPd3", "space_group": "I4/mmm", "share_of_atoms": 0.5, "formation_energy_eV_per_atom": -0.471, "structure_is_from": "the Materials Project"}], "energy_above_that_mixture_meV_per_atom": 6}, "structure": {"cell": {"a": 3.993, "c": 15.648}, "sites": [["Mg", "2a", 0, 0, 0], ["Pd", "2a", 0, 0, 0.2495], ["Pd", "2a", 0, 0, 0.5018], ["Pd", "4b", 0, 0.5, 0.124], ["Pd", "4b", 0, 0.5, 0.3777], ["In", "2a", 0, 0, 0.7521]], "relaxed_in": "r²SCAN", "before_relaxation": {"source": "a calculated one from the Open Quantum Materials Database", "space_group": "I4mm", "cell": {"a": 4.059, "c": 15.488}, "sites": [["Mg", "2a", 0, 0, 0], ["Pd", "2a", 0, 0, 0.2498], ["Pd", "2a", 0, 0, 0.5006], ["Pd", "4b", 0, 0.5, 0.123], ["Pd", "4b", 0, 0.5, 0.3777], ["In", "2a", 0, 0, 0.7515]]}}, "notes_on_the_results": {"notes": ["The relaxed crystal is itself among the listed phases, one from OQMD.", "No lower state came from starting with parallel or opposed spins. The first, coarse run had moments, which died in the relaxation."]}, "run_times": {"relaxation_and_ground_state": ["The learned potential PET-MAD, first guess at the structure, which DFT may not use (8 atoms): 15 s on 4 vCPUs (AMD EPYC).", "r²SCAN single point, 12 runs (8 atoms): from 10 s (243 k-points, light settings) to 24 s (800 k-points) on 4 vCPUs (AMD EPYC), summing to 3.5 min.", "r²SCAN relaxation, 2 runs (8 atoms, 400 k-points, spin-polarised, 6 steps): 25 to 28 s each on 16 vCPUs (AMD EPYC).", "r²SCAN single point with band energies (8 atoms, 400 k-points, bands at 172 k-points): 38 s on 4 vCPUs (AMD EPYC).", "Together these used 32 vCPU-minutes."]}}